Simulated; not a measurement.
{"formula": "LaNi2AsN", "space_group": "Cmcm", "property": "electron–phonon coupling and superconductivity", "method": {"name": "Harmonic phonons and their coupling to the electrons by linear response in r²SCAN, without spin–orbit coupling, and then the isotropic Eliashberg equations, with an assumed μ* of 0.13, the conventional value (arXiv:cond-mat/9604124), which we take at the phonons' root mean square energy", "program": "dft", "known_error": "In our tests on 39 superconductors it gave 0.3 to 5.5 times the measured transition temperature, and typically 1.3 times, on 20 its λ was typically 1.5 times the value inferred from experiment, and a few metals that hardly superconduct, or don't, got transitions of up to 12 K."}, "notes": ["The mesh of phonons stands for a supercell 13 Å wide. The electrons' smearing of 0.4 eV, with which the phonons were calculated, can hide a weak charge-density wave. For the sums over the Fermi surface, the phonons and their coupling were interpolated onto a much denser mesh.", "With an eighth of the points on the mesh for the Fermi surface, λ comes out within 1%. The full mesh's density of states is within 3% of the converged one. The phonons' own mesh wasn't refined. At q = (0, 0, 0.5), q = (0, 1, 0.5) and q = (0.5, 0.5, 0) in the reciprocal axes of the cell that is given, where a distortion would double the primitive cell, the phonons are merely interpolated, so an instability there could be missed.", "A transition temperature of zero means that none was found down to 0.1 K."], "structure": {"cell": {"a": 3.702, "b": 11.374, "c": 6.919}, "sites": [["La", "4c", 0, 0.4616, 0.25], ["Ni", "8f", 0, 0.1689, 0.0533], ["As", "4c", 0, 0.7319, 0.25], ["N", "4a", 0, 0, 0]], "relaxed_in": "r²SCAN", "starting_structure": "a calculated one from the Materials Project"}, "values": {"electron_phonon_coupling_lambda": 0.33, "lambda_by_the_element_that_moves": {"La": 0.08, "Ni": 0.13, "As": 0.06, "N": 0.07}, "three_lowest_branches_share_of_lambda_percent": 12, "most_strongly_coupled_share_of_the_zone_that_gives_half_of_lambda_percent": 46, "superconducting_temperature_K": 0.0, "superconducting_temperature_at_other_mu_star_K": {"0.10": 0.27, "0.16": 0}, "superconducting_temperature_anisotropic_K": 0.0, "sommerfeld_coefficient_with_phonon_enhancement_mJ_per_K2_per_mol_of_formula_units": 11, "states_of_both_spins_at_fermi_level_per_eV_per_atom": 0.72, "plasma_energy_eV": 3.2, "root_mean_square_fermi_speed_1e6_m_per_s": 0.28, "coupling_weighted_logarithmic_mean_phonon_energy_meV": 21, "coupling_weighted_root_mean_square_phonon_energy_meV": 27, "lambda_times_mean_square_phonon_energy_meV2": 240, "phonon_energy_below_which_half_of_lambda_lies_meV": 20, "highest_phonon_energy_meV": 65}, "ground_state": {"method": "r²SCAN", "program": "dft", "energy_above_hull_meV_per_atom": 0, "magnetic_order": "none"}, "run_times": {"this_property": ["r²SCAN single point, 2 runs (10 atoms): 8 s (72 k-points) and 27 s (600 k-points) on 4 vCPUs (AMD EPYC).", "r²SCAN relaxation (10 atoms, 300 k-points, 2 steps): 9 s on 16 vCPUs (AMD EPYC).", "r²SCAN DFPT electron–phonon coupling with its ground state, Boltzmann resistivity and Eliashberg equations (10 atoms, 324 k-points, 12-point q-mesh, 6,144-point fine k- and q-mesh): 83 min on 60 vCPUs (Intel Xeon).", "Together these used 83 vCPU-hours."]}}